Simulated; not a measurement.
{"formula": "Ag3SnF7", "space_group": "Cm", "property": "large polarons", "method": {"name": "r²SCAN, by Fröhlich's model and Feynman's solution of it, from the band masses, the Born charges and the vibrations at Γ", "program": "dft", "known_error": "In our tests on six simple semiconductors and halides, the electrons' coupling lay within 20% of the value that follows from measurements in five (listed by Devreese, arXiv:cond-mat/0004497) and was half of it in CuCl (whose measured phonon we took from memory), and holes, edges of d or f bands and compounds of Pb, Bi or Po weren't tested."}, "notes": ["Spin–orbit coupling is left out. Where an edge is made of the levels of Sn, other than s levels, it can change that carrier's mass severalfold, and the other values change with the mass.", "Masses are in electron masses, at the polar phonons' energy from each band edge, and α is the Fröhlich coupling. The model leaves out short-range forces, which can trap a carrier whatever its α.", "Here k is in the reciprocal vectors of the cell that is given.", "The remaining notes are on the crystal's structure and ground state.", "r²SCAN puts Cu's and Ag's filled d levels too high, so such a compound's gap is typically 1 to 2 eV too narrow, and can close.", "With spin–orbit coupling a gap in r²SCAN is usually too narrow, so it needn't be nearer the real one than the gap without."], "caution": "Some of these results are doubtful; see the notes after them.", "structure": {"cell": {"a": 7.939, "b": 7.881, "c": 5.92, "beta": 121.99}, "sites": [["Ag", "2a", 0, 0, 0], ["Ag", "4b", 0.0093, 0.2472, 0.3947], ["Sn", "2a", 0.4781, 0, 0.8682], ["F", "2a", 0.2142, 0, 0.4928], ["F", "2a", 0.3209, 0, 0.038], ["F", "2a", 0.637, 0, 0.6998], ["F", "4b", 0.178, 0.3436, 0.1707], ["F", "4b", 0.4046, 0.2462, 0.734]], "relaxed_in": "r²SCAN", "starting_structure": "a calculated one from the Alexandria database"}, "values": {"electron_frohlich_coupling": 3.75, "electron_polaron_binding_meV": 115, "electron_polaron_mass_m_e": 1.1, "hole_frohlich_coupling": 21.2, "hole_polaron_binding_meV": null, "hole_polaron_mass_m_e": null, "mean_longitudinal_polar_phonon_meV": 29}, "ground_state": {"method": "r²SCAN", "program": "dft", "energy_above_hull_meV_per_atom": 30, "magnetic_order": "none"}, "notes_on_the_results": {"notes": ["ε∞ is 2.91 and ε₀ is 10.0, and 1/ε∞ − 1/ε₀, as a mean over directions, is 0.240. The longitudinal polar modes that screen most lie between 9 and 61 meV. One mean stands for them only roughly.", "Electrons, at Γ: the conductivity mass is 0.45, and α uses ⟨√m⟩² = 0.45. Summed over the polar modes, α is 3.75, and with a mean phonon of 29 meV the length √(ħ/2mω) is 17.0 Å. The polaron is bound by 115 meV, and its mass is 1.1.", "Holes, at the zone-boundary point k = (1, 0, −0.5): the conductivity mass is 13, and α uses ⟨√m⟩² = 15. Summed over the polar modes, α is 21.24, and with a mean phonon of 30 meV the length √(ħ/2mω) is 2.9 Å. The polaron is bound by 1510 meV, and its mass is 120000. With the band's anisotropy, the coupling is taken to add to the polaron's mass as α = 26.88 would in a round band. By direction and band, the masses run from about 8.1 to 60 or more, so one mass stands for them only roughly. The polaron's binding and mass count as no value, since so strongly coupled a carrier may well trap itself and hop, which a large polaron's model doesn't describe.", "With so narrow a calculated gap, ε∞ and a light band's mass can be far off, and the polarons' values with them."]}, "run_times": {"this_property": ["r²SCAN DFPT Γ-point phonons, permittivity and Born charges with their ground state (11 atoms, 144 k-points, further k-points of its own for the field's response): 77 s on 16 vCPUs (AMD EPYC).", "r²SCAN single point with band energies, 2 runs (11 atoms, 60 k-points, bands at 105 k-points): 25 to 27 s each on 4 vCPUs (AMD EPYC).", "Together these used 24 vCPU-minutes."]}}